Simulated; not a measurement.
{"material": "amorphous Al₄₉Y₂₄Hf₁₈Zr₉ oxide", "nominal_atomic_percent": {"Al": 18.6, "Hf": 6.83, "O": 62.05, "Y": 9.11, "Zr": 3.42}, "how_its_cells_were_made": "The learned potential PET-MAD-S 1.6 cooled 6 melts of about 101 atoms (starting temperature 3600 to 4300 K) at 80 to 94 K/ps, with its pressure corrected to DFT's, to 45% of their starting temperature, and then to 300 K in a few ps. VASP, in r²SCAN+rVV10 without spin, then relaxed each glass's atoms and volume at 0 K. Springs kept the hot anions from pairing. So fast a quench leaves more disorder than a real glass has, and the composition may really crystallise or unmix.", "cell": "Number 4 of 6. One cell's values scatter about the glass's.", "atoms_in_the_cell": {"Al": 19, "Hf": 7, "O": 64, "Y": 9, "Zr": 4}, "structure": {"method": "A learned potential's quench, last relaxed in r²SCAN+rVV10 by our DFT code.", "cubic_cell_side_angstrom": 10.881, "positions_angstrom": {"Al": [[5.16, 2.45, 4.98], [7.68, 4.36, 3.76], [1.82, 2.44, 8.16], [5.85, 4.73, 1.03], [6.07, 6.81, 3.02], [2.11, 5.06, 7.04], [10.17, 7.6, 6.68], [3.5, 9.01, 1.1], [0.82, 0.73, 4.95], [6.37, 1.9, 2.31], [2.63, 10.02, 3.16], [8.26, 10.53, 1.64], [3.71, 4.89, 3.5], [4.55, 6.16, 6.17], [7.26, 4.12, 6.36], [8.5, 6.08, 1.44], [2.83, 3.62, 0.0], [1.62, 6.91, 4.64], [7.54, 6.92, 5.62]], "Hf": [[9.8, 8.61, 10.66], [2.59, 9.06, 6.27], [0.08, 10.64, 8.13], [9.36, 2.91, 1.57], [4.29, 0.4, 7.44], [6.34, 8.19, 10.78], [7.78, 9.75, 7.59]], "O": [[6.42, 3.68, 4.83], [2.15, 8.75, 4.24], [8.13, 8.09, 9.72], [2.84, 7.47, 0.54], [2.04, 10.01, 1.48], [9.08, 0.52, 8.18], [10.82, 6.94, 10.41], [6.88, 3.59, 2.03], [8.05, 1.32, 2.15], [7.89, 9.86, 3.22], [6.03, 1.27, 3.94], [7.11, 5.83, 0.3], [3.8, 7.56, 6.89], [2.2, 0.68, 3.82], [9.84, 6.14, 7.6], [9.01, 3.23, 3.72], [5.04, 5.47, 2.48], [5.5, 7.02, 9.39], [5.37, 2.01, 6.67], [3.85, 3.19, 4.03], [6.05, 7.95, 1.77], [7.01, 4.04, 8.12], [0.83, 3.83, 7.56], [8.63, 2.8, 6.57], [2.23, 4.64, 2.6], [9.83, 8.99, 7.71], [6.06, 10.3, 8.44], [8.34, 5.21, 5.34], [0.95, 7.77, 6.15], [0.79, 1.4, 9.08], [7.48, 7.82, 7.16], [2.78, 1.62, 7.0], [4.63, 9.37, 10.65], [4.57, 4.13, 0.03], [1.05, 10.61, 6.37], [4.22, 9.51, 2.68], [2.9, 9.73, 8.15], [1.29, 5.34, 5.48], [9.19, 7.68, 1.5], [3.83, 4.73, 6.95], [6.8, 2.06, 9.73], [0.13, 2.07, 2.13], [4.27, 1.26, 9.27], [9.92, 10.12, 1.26], [4.19, 10.19, 5.67], [7.29, 10.09, 0.25], [2.45, 2.24, 1.06], [1.86, 6.18, 8.39], [9.73, 4.87, 1.42], [7.37, 10.47, 5.85], [2.84, 3.39, 9.16], [6.21, 7.58, 4.57], [3.56, 6.25, 4.6], [9.27, 4.34, 9.39], [0.38, 9.78, 9.9], [7.62, 5.94, 2.97], [9.15, 7.72, 5.21], [10.25, 10.85, 4.33], [1.33, 4.6, 10.81], [0.67, 2.48, 4.8], [9.5, 1.97, 10.71], [5.27, 1.2, 1.24], [6.26, 5.77, 6.46], [0.51, 7.0, 3.29]], "Y": [[3.42, 7.69, 9.15], [8.43, 1.09, 4.62], [7.58, 6.14, 8.66], [1.12, 6.23, 1.36], [9.92, 8.76, 3.47], [5.86, 9.77, 4.17], [10.33, 4.1, 5.65], [0.73, 0.7, 0.4], [4.93, 3.33, 8.59]], "Zr": [[0.16, 5.3, 9.21], [5.7, 0.47, 10.37], [1.93, 2.62, 3.0], [8.52, 2.53, 8.87]]}}, "density": {"method": "The volume that VASP's r²SCAN+rVV10 gave after the learned potential's quench.", "known_error": "It was 4% from the measured density (root mean square) in 45 oxide glasses and dense films.", "g_per_cm3": 5.09}, "thermal_conductivity": {"method": "Calculated by the harmonic theory of Allen and Feldman, in r²SCAN+rVV10 without spin, by our plane-wave PAW DFT code. That relaxed the cell's atoms again at its volume, to 0.003 eV/Å, and found its force constants by perturbation theory, at 500 eV and Γ. They were interpolated to 4×4×4 wavevectors, with the long-ranged forces of the Born charges. A mode's diffusivity sums its couplings to the others by the heat flux, and we gave that sum's delta function a Gaussian's standard deviation of 1.2 meV, which is four spacings of the lower half of the modes. The modes have Bose–Einstein statistics, and the structure is frozen at every temperature. Anharmonicity, the long free paths of sound waves, any electrons' heat and a film's interfaces are left out.", "known_error": "It usually reads low, and it failed its check on films. For about 55 bulk oxide glasses at room temperature, it gave a median 0.8 of the measured value, and 0.65 to 1.1 for eight in ten. About a quarter of those were measured as diffusivities, which we multiplied by our own heat capacities. For 19 oxide and nitride films the median was 0.8 too, but that range was 0.5 to 1.6, and it predicted the changes between one laboratory's films no better than assuming none. In–Zn and In–Ga–Zn oxides read 0.45 to 0.75, and no oxide of Hf or Zr could be checked. Other temperatures are nearly unchecked, and the cold values can be much lower still, as Si₃N₄'s was at 100 K.", "at_300_k_w_per_m_k": 0.875, "along_x_y_and_z_at_300_k_w_per_m_k": [0.876, 0.874, 0.877], "by_temperature_w_per_m_k": {"100 K": 0.398, "150 K": 0.575, "200 K": 0.707, "250 K": 0.804, "300 K": 0.875, "400 K": 0.968, "500 K": 1.02, "600 K": 1.05}}, "dielectric_response": {"method": "Perturbation theory in r²SCAN+rVV10 by our DFT code, on a shifted 2×2×2 mesh, with the ions' part from the harmonic modes at Γ. One soft mode can dominate that part in a cell.", "known_error": "These weren't themselves checked against measurements. In 356 oxide cells both constants were a median 2% above those of a method in VASP, whose static constant erred by about 25% against measured oxides. That one was 1.6 to 1.8 times too high for five of nine films with much La or Zr, and only 0.4 to 0.6 of the four highest measured constants, those of Nb₂O₅, SrTa₂O₆, LaLuO₃ and a bismuth borate.", "electronic_dielectric_constant": 3.5, "static_dielectric_constant": 14.0, "mean_born_charges_e": {"Al": 2.81, "Hf": 4.47, "O": -2.17, "Y": 3.79, "Zr": 4.98}}, "run_times": ["r²SCAN+rVV10 relaxation, perturbation theory with a field and Allen–Feldman sums in our DFT code (103 atoms): 637 s on 16 vCPUs (AMD EPYC)."]}